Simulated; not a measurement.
{"formula": "Y3GeS2", "space_group": "P-3m1", "property": "electric field gradients and quadrupole couplings", "method": {"name": "r²SCAN", "program": "dft", "known_error": "In our tests on 74 crystals, 83 quadrupole couplings of various elements lay typically 10% from the measured ones, and within 25% four times in five, though small ones can be far off."}, "notes": ["The gradients are for atoms at rest. Vzz is the tensor's principal value of largest size. A coupling is the size of eQVzz/h, for the isotope's tabulated quadrupole moment Q (Stone, IAEA, INDC(NDS)-0833, 2021). A site's number counts its element's sites in the structure's order."], "caution": "Some of these results are doubtful; see the notes after them.", "values": {"sites": {"Y1": {"Vzz_1e21_V_per_m2": 1.03, "asymmetry": 0.0}, "Y2": {"Vzz_1e21_V_per_m2": 1.47, "asymmetry": 0.0}, "Ge": {"Vzz_1e21_V_per_m2": 2.4, "asymmetry": 0.0, "isotope": "73Ge", "quadrupole_coupling_size_MHz": 11.4, "highest_NQR_line_MHz": 1.89}, "S": {"Vzz_1e21_V_per_m2": -1.25, "asymmetry": 0.0, "Vzz_axis": "along c", "isotope": "33S", "quadrupole_coupling_size_MHz": 2.09, "highest_NQR_line_MHz": 1.04}}}, "structure": {"cell": {"a": 4.023, "c": 9.779}, "sites": [["Y", "1a", 0, 0, 0], ["Y", "2d", "1/3", "2/3", 0.3361], ["Ge", "1b", 0, 0, 0.5], ["S", "2d", "1/3", "2/3", 0.8412]], "relaxed_in": "r²SCAN", "starting_structure": "a calculated one from the Materials Project"}, "ground_state": {"method": "r²SCAN", "program": "dft", "energy_above_hull_meV_per_atom": 64, "magnetic_order": "none"}, "notes_on_the_results": {"notes": ["By Löwdin's projections, S's p orbital along the axis of Vzz holds 1.60 electrons, and the two across it 1.59 each on average. These counts move charge from anions to cations, so they compare only between sites with like neighbours, and to about 0.03 electron. In our tests an imbalance of under 0.2 electron followed the gradient poorly.", "At Y1, Y2 and Ge, a coarser mesh of k-points may change the gradient by up to a quarter, or by 0.04 × 10²¹ V/m² where it is small.", "The remaining notes are on the crystal's structure and ground state.", "The crystal lies 64 meV per atom above another structure of this formula, one built by analogy with a form of Ce₃GeS₂, in space group Immm."]}, "run_times": {"this_property": ["r²SCAN single point with electric field gradients (6 atoms, 3,087 k-points): 11 s on 16 vCPUs (Intel Xeon).", "r²SCAN single point with electric field gradients (6 atoms, 1,701 k-points): 27 s on 4 vCPUs (Intel Xeon).", "r²SCAN single point (6 atoms, 576 k-points): 19 s on 4 vCPUs (Intel Xeon).", "Together these used 6.0 vCPU-minutes."]}}